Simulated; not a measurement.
{"formula": "K2UPuO6", "space_group": "Fm-3m", "property": "magnetic ground state among collinear orders", "method": {"name": "r²SCAN+U (U = 1 eV on uranium and 1 eV on Pu)", "program": "dft", "known_error": "Our tests don't give its error for the magnetic order of a compound of Np or Pu, and it can choose the wrong order, or give one to a crystal that really has none."}, "notes": ["The moments are spins alone, and a site's is that within a sphere whose radius is about 0.4 of its atom's shortest bond.", "The values with spin–orbit coupling rest on a further run, with no atom moved and the spins started along c. All the others leave it out. A small change in an actinide's spin doesn't show that the coupling matters little.", "The moments on plutonium are the spins alone, without the orbital moment, which opposes the spin and is usually as large or larger. The real moments on plutonium, and their order, may be quite different, or they may vanish.", "In our tests on UO₂, CeO₂ and CeF₃, the gap in r²SCAN+U was about 1 to 3 eV too narrow (against the measured gaps in Chen and Kaltsoyannis, J. Phys. Chem. C 126, 11426, 2022; Lukens et al., Chemical Science, 2023; and Itoh et al., Journal of Luminescence, 2009).", "With spin–orbit coupling a gap in r²SCAN+U is usually too narrow, so it needn't be nearer the real one than the gap without."], "caution": "Some of these results are doubtful; see the notes after them.", "values": {"magnetic_order": "ferromagnetic", "kind_of_order_is_decided_in_this_method": true, "net_moment_μB_per_formula_unit": 4.0, "magnetisation_T": 0.29, "site_moments_μB": {"U": 0.04, "Pu": 3.54}, "with_spin_orbit": {"sizes_of_spin_moments_μB": {"Pu": 3.36}, "net_spin_moment_μB_per_formula_unit": 3.83}, "without_it_on_the_same_k_points": {"sizes_of_spin_moments_μB": {"Pu": 3.54}, "net_spin_moment_μB_per_formula_unit": 4.0}, "list_of_orders": [{"order": "parallel spins", "energy_meV_per_magnetic_atom": 0}, {"order": "spins opposed in 2/3 of the Pu–Pu pairs at 6.07 Å and 1/3 at 6.11 Å", "energy_meV_per_magnetic_atom": 0.5}, {"order": "spins opposed in 2/3 of the Pu–Pu pairs at 6.07 Å and 2/3 at 6.11 Å", "energy_meV_per_magnetic_atom": 0.8}, {"order": "spins opposed in none of the Pu–Pu pairs at 6.07 Å and half at 6.11 Å", "energy_meV_per_magnetic_atom": 1.0}]}, "structure": {"cell": {"a": 8.618}, "sites": [["K", "8c", 0.25, 0.25, 0.25], ["U", "4a", 0, 0, 0], ["Pu", "4b", 0.5, 0.5, 0.5], ["O", "24e", 0.2419, 0, 0]], "relaxed_in": "r²SCAN+U (U = 1 eV on uranium and 1 eV on Pu)", "starting_structure": "a calculated one from the Alexandria database"}, "ground_state": {"method": "r²SCAN+U", "program": "dft", "energy_above_hull_meV_per_atom": 46}, "notes_on_the_results": {"notes": ["By their coarse meshes of k-points, the list's energies can be several meV off.", "This is the lowest state found from five collinear starts. The list's distances and energies, per Pu, are from rougher runs with fewer k-points, on the structure relaxed from parallel spins. With the full k-points, and relaxed only where that promised a gain, the best other state lies 0.6 meV per Pu higher. The list leaves out further states, from +2.0 up.", "An order of the f orbitals strains the crystal by up to 0.6% and shifts atoms by up to 0.02 Å, which is averaged out in the structure that is given.", "The electrons with a U may settle in several states, and this is the lowest that a search found in this cell. The orbitals with a U have less symmetry than the starting structure, and the atoms were free to follow. A run that starts from free atoms' orbitals, with high parallel spins, ends instead in another insulating state. That lies 12 meV per atom above the lowest state that a search of the orbitals finds, with both on a starting guess that a learned potential had relaxed and DFT hadn't."]}}